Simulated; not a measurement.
{"formula": "Sr2MgBiSb", "space_group": "Cmc2_1", "property": "point defect", "of": {"defect": "C on Bi's site"}, "method": {"name": "DD-RSH-CAM supercell at one k-point, with the atoms held where r²SCAN+rVV10 left them after a search in PBEsol, and corrected for its size", "program": "Our DFT code for the hybrid's energies, with VASP 6.6.1 for the search and the defect's orbitals, our DFT code for the band gap and the permittivities, and pydefect 0.10.1 for the correction", "known_error": "Four deep acceptors' levels were 0.4 to 1.2 eV deeper than measured. Those checks against measurement, and any on this hybrid's levels in the notes, took its energies from VASP, and weren't repeated with our DFT code's, which are used here."}, "notes": ["Charges from +1 to −1 were calculated, in a supercell of 50 atoms whose images lie 12.2 Å apart. There, at one mean-value k-point, away from Γ, VASP relaxed eight defect structures with PBEsol, and then, with r²SCAN+rVV10, the best at each charge that the defect held. A relaxation stops, often at its first step in the second functional, once it is predicted to gain under 4 meV more in the first or 8 meV in the second, and that gain is counted. One that runs out of steps may have up to 50 meV left. The size correction (after Kumagai and Oba) uses a static permittivity of 14.9 to 15.8 by axis.", "Only the nearest neighbours are listed, so longer bonds may be left out.", "The remaining notes are on the crystal's structure and ground state.", "Without spin–orbit coupling, the gap in r²SCAN+rVV10 of a compound of Pb, Bi or Po can be far wider than the real one, as it is in PbTe and Bi₂Te₃.", "With spin–orbit coupling a gap in r²SCAN+rVV10 is usually too narrow, so it needn't be nearer the real one than the gap without."], "values": {"host_band_gap_eV": 1.25, "stable_charges": [0, -1], "further_charges_may_be_stable": true, "transition_levels": [{"charges": "0/-1", "above_valence_band_eV": 0.5, "below_conduction_band_eV": 0.75}]}, "structure": {"cell": {"a": 4.822, "b": 18.128, "c": 7.845}, "sites": [["Sr", "4a", 0, 0.0262, 0], ["Sr", "4a", 0, 0.1993, 0.3149], ["Mg", "4a", 0, 0.4051, 0.1557], ["Bi", "4a", 0, 0.173, 0.7501], ["Sb", "4a", 0, 0.4371, 0.7875]], "relaxed_in": "r²SCAN+rVV10", "starting_structure": "a calculated one from the Open Quantum Materials Database"}, "ground_state": {"method": "r²SCAN+rVV10", "program": "our DFT code", "energy_above_hull_meV_per_atom": 0, "magnetic_order": "none"}, "notes_on_the_results": {"notes": ["VASP then ran DD-RSH-CAM on two of the defect's structures and on the perfect cell, with the atoms held. Those are the states that were stable in r²SCAN or might become so, and the hybrid hasn't tested any other charge. The valence-band top is the perfect cell's highest level, moved by r²SCAN's step from its k-point to the true top, and the gap of 1.2 eV is DD-RSH-CAM's by our DFT code. These values leave out spin–orbit coupling, which narrows the ground state's gap by 0.34 eV. DD-RSH-CAM's share of exact exchange falls from 100% at short range to 11% at long range, which is the inverse of the crystal's electronic permittivity, and is half way between at 0.4 Å. Our DFT code then ran each of VASP's DD-RSH-CAM supercells again, with its own PAW files, starting from VASP's spins, and sought no other spin. The hybrid's energies and forces, the potentials for its size corrections and the perfect cell's levels are all our DFT code's. VASP's runs give only the shapes and heights of the defect's orbitals, which decide whether a state counts, and the atoms' shares of the spin.", "As the Fermi level rises through the gap, the defect's charge goes from 0 to −1. (0/−1) lies 0.50 eV above the valence-band top and 0.75 eV below the conduction-band bottom. No positive state was found to be stable in the gap (but no starting structure put a second hole into the first one's distortion).", "Counting from the valence-band top, the study from r²SCAN+rVV10's energies, in HSE06's gap of 1.2 eV, has (0/−1) at 0.35 eV. That puts (0/−1) 0.83 eV below HSE06's conduction-band bottom. That study's energy at a charge of 0 isn't plain r²SCAN's, whose self-interaction tends to spread a carrier. The trapped hole's energy is taken from its orbital, as calculated in the same structure without that carrier.", "At a charge of −1, it has 2 Mg at 2.27 Å and 4 Sr at 2.80 to 3.00 Å, where Bi had 2 Mg at 2.89 Å and 4 Sr at 3.31 to 3.45 Å, and lies 0.4 Å off the site. At a charge of 0, with one unpaired electron and 75% of the atoms' spin on one C, it has 2 Mg at 2.20 Å and 3 Sr at 2.69 to 3.14 Å, where Bi had 2 Mg at 2.89 Å and 4 Sr at 3.31 to 3.45 Å (of which 2 Sr are now 4.06 to 4.11 Å away), and lies 1.0 Å off the site.", "With self-interaction taken out, the study in r²SCAN traps a hole 0.35 eV from the valence-band top, at a charge of 0. Methods can differ by half an eV or more on such a carrier, even on one structure."]}, "run_times": {"this_property": ["Our DFT code, r²SCAN DFPT permittivity and Born charges with their ground state (10 atoms, 80 k-points, 270-point k-mesh for the density and further k-points of its own for the field's response): 85 s on 16 vCPUs (AMD EPYC).", "Our DFT code, RPA@r²SCAN dielectric matrix at one q-point with its ground state (10 atoms, 3 k-points, 1,431 empty bands, 150 eV screening cutoff): 34 s on 16 vCPUs (AMD EPYC).", "Our DFT code, DD-RSH-CAM single point (10 atoms, 48 k-points): 88 s on 16 vCPUs (AMD EPYC).", "Our DFT code, DD-RSH-CAM's screened stand-in single point with band energies (10 atoms, 48 k-points, bands at 1 k-point): 94 s on 16 vCPUs (AMD EPYC).", "Our DFT code, r²SCAN single point, 2 runs (10 atoms): 14 s (36 k-points) and 28 s (144 k-points) on 4 vCPUs (AMD EPYC).", "Our DFT code, r²SCAN single point with band energies, 2 runs (10 atoms, 36 k-points): 17 s (bands at 17 k-points) and 34 s (bands at 62 k-points) on 4 vCPUs (AMD EPYC).", "Our DFT code, HSE06 single point with band energies (10 atoms, 48 k-points, bands at 1 k-point): 2.0 min on 16 vCPUs (AMD EPYC).", "Our DFT code, r²SCAN single point with band energies (10 atoms, 48 k-points, bands at 4 k-points): 8 s on 4 vCPUs (AMD EPYC).", "Our DFT code, r²SCAN DFPT Γ-point phonons, permittivity and Born charges with their ground state (10 atoms, 80 k-points, 270-point k-mesh for the density and further k-points of its own for the field's response): 1.7 min on 16 vCPUs (AMD EPYC).", "pydefect, finite-size charge corrections, 12 runs: 2 to 3 s each on 4 vCPUs, summing to 26 s.", "Our DFT code, DD-RSH-CAM single point of a supercell, 3 runs (50 atoms, 1 k-point): from 2.3 min to 8.0 min (spin-polarised) on 4 vCPUs (Intel Xeon), summing to 13 min.", "Its runs, timed or not, include those on the perfect crystal, and the semilocal search for the defect's structures."]}}